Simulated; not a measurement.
{"step": "Ni(CH2CHCH2)2* → Ni(CH2CHCH2)(CH2CCH2)* + H*", "covered_by": "Si*, 18 in the cell, or 15.6 a nm²", "face": "NiSi₂(111)", "about": "Part of a network of reactions for the thermal atomic layer deposition of NiSi2 on itself. The slab was cut from the crystal at rev-vdW-DF2's lattice (a = 5.437 Å), and is 10.9 Å thick, with its lowest 50% of atoms held and Si outermost. In rev-vdW-DF2 it had the lowest surface energy of 18 endings of 9 low-index faces that aren't polar, each in its smallest cell, at chemical potentials midway between those of the film's equilibria with its two neighbouring solids. In rev-vdW-DF2's tests of this slab with Cl, CO and an adatom, a finer k-mesh than the energies' moved an energy of adsorption by up to 0.02 eV (2.5%), a wider cell (where the site was the same) by 0.009 eV (1.1%), and more held layers by 0.01 eV (1.2%), where the percentages are of those energies' mean size.", "method": "Plane-wave PAW DFT in our DFT code. rev-vdW-DF2 made the structures and vibrations, from starts that learned potentials proposed, and r²SCAN+rVV10, optB88-vdW and RPBE are single points on those structures. optB88-vdW is close kin to rev-vdW-DF2, so their agreement shows little. RPBE has no dispersion, so it binds large fragments too weakly, to the slab and to each other. A star marks what is adsorbed. Energies are electronic, with no zero-point energy unless they say so. PET-MAD ran with D3 dispersion. The slab is Ni36Si72, with its lowest 54 atoms held, in a cell of 1.15 nm² by 32.5 Å, with a dipole correction. Its k-mesh is 2×2 shifted for structures and 3×3 shifted for energies, which are extrapolated from a Gaussian smearing of 0.2 eV. Each energy had a search for lower electronic states. rev-vdW-DF2's also tested for a magnet, and the other methods have spin only where it found one. In a bond or a structure the slab's atoms are marked (s) and the layer's (l), and z is from the slab's highest atom under the layer alone. Atoms count as bonded within 1.22 times the sum of their covalent radii plus 0.1 Å, and hollows of different stacking aren't told apart. Wavenumbers are with the slab held still, so by the reduced mass the stretch of a bond to one of its atoms is too low, by up to about half where that atom is much the lighter. The layer is held still too, so the stretch of a heavy atom's bond to one of its light atoms can be several times too low. The layer serves as the surface. Its atoms stay near their places in the lowest arrangement found in which all touch the slab, and none of the slab's moves by over about 1.8 Å. Each energy is taken against that layer alone. Whatever the equation names is added to the whole layer. Whether such a layer would form, or last at a process's temperature, isn't tested here. Each reactant and product is at its lowest found, in a cell of its own with the whole layer.", "the_layer_alone_in_rev-vdW-DF2": {"copies_by_their_bonds": {"Si to 1 Ni and 3 Si": 9, "Si to 1 Si": 9}, "contacts_of_bonding_length_between_copies": {"Si–Si": 27}}, "search": "The learned potential PET-MAD began 18 scans and 40 guesses with the bonds half made, and refined the lowest. DFT tried 3 of its lowest paths, and a lower one may exist. Moves between sites are taken to be faster than the step.", "known_errors": ["Against 15 barriers of small molecules on Ru, Rh, Ir and NiAl, derived from measurements (three are those of functionals that match molecular beams, one of them RPBE), the mean absolute error was 0.41 eV (46% of the mean size) in rev-vdW-DF2, 0.50 (55%) in r²SCAN+rVV10, 0.35 (39%) in optB88-vdW and 0.16 (18%) in RPBE. On average rev-vdW-DF2 put the 7 from the gas 0.56 eV (77%) too low, the 5 splittings on the surface 0.29 eV (31%) too low and the 3 recombinations 0.28 eV (22%) too high. In rev-vdW-DF2, 29 differences between them of over 0.2 eV (0.87 on average) were 58% off, and 86% had the right sign. So rev-vdW-DF2 missed our pass mark (0.2 eV and 25%, with differences under 50% off and 85% right in sign). RPBE met it. Trends between faces are barely tested. No measured case had a halogen, a precursor or a large ligand, or was on Mo or a silicide.", "In all 26 whole reactions that were checked against tabulated enthalpies (of metal halides, carbonyls and RuO₄), all four methods put the way from the gaseous precursor to the film too far uphill, by a mean 1.6 to 1.9 eV a molecule (47% to 57% of the mean size). Their spread doesn't show this error, and how it's shared among the steps is unknown.", "That check is of clean faces. Among spectators only two values were checked, water's binding among O on Ru and CO's barrier to burning among O on Rh (with 0.44 of a layer, against the measured 0.5), and the mean absolute error was 0.18 eV (20% of the mean size) in rev-vdW-DF2, 0.33 (37%) in r²SCAN+rVV10, 0.18 (21%) in optB88-vdW and 0.27 (30%) in RPBE. These are too few for a pass.", "A lower arrangement may exist. A fragment that is no step's reactant has seldom had such a start.", "Of 161 random states and tops on covered faces, a search twice as long from another seed found one lower by over 0.1 eV for 29 (18%), by 1.12 eV at most, and only a higher one for 25. It found one for 1 of the 2 that had none.", "In 14 random cases with no spin in the narrower cells, VASP's r²SCAN+rVV10 gave the saddles' heights over their two ends within 0.008 eV of this program's on average (1.0% of their mean size), and 0.04 eV at worst."], "outcome": "The top is a saddle that was converged on DFT's forces, with a negative curvature along its mode. DFT relaxations from its two sides gave the structures before and after it. Those could stop at 0.05 eV/Å, so either may be a shelf and no true minimum.", "top_above_the_reactants_eV": {"covered": {"rev-vdW-DF2": 1.87, "r²SCAN+rVV10": 1.96, "optB88-vdW": 1.91, "RPBE": 1.61, "range": "0.35 eV, 19% of their mean size (0.09 eV without RPBE)"}, "clean": {"rev-vdW-DF2": 1.43, "r²SCAN+rVV10": 1.5, "optB88-vdW": 1.45, "RPBE": 1.41}}, "top_above_the_free_molecule_eV": {"covered": {"rev-vdW-DF2": -0.1, "r²SCAN+rVV10": -0.09, "optB88-vdW": -0.18, "RPBE": 1.07, "range": "1.25 eV, 347% of their mean size (0.09 eV without RPBE)", "signs": "differ, but only by RPBE's"}, "clean": {"rev-vdW-DF2": -1.47, "r²SCAN+rVV10": -1.68, "optB88-vdW": -1.53, "RPBE": -0.11}}, "rise_of_the_top_from_the_clean_face_eV": {"rev-vdW-DF2": 1.37, "r²SCAN+rVV10": 1.59, "optB88-vdW": 1.35, "RPBE": 1.18, "range": "0.41 eV, 30% of their mean size (0.24 eV without RPBE)", "signs": "agree"}, "rates": {"about": "By transition-state theory, at kT/h over the highest in free energy of the top and the two sides, with no tunnelling, diffusion or count of equivalent paths. Where two fragments meet, a constant is per site, and is to be multiplied by both coverages. The adsorbate's atoms vibrate harmonically on a rigid slab, with imaginary modes and those under 50 cm⁻¹ raised to that, which understates the entropy of what is loosely bound. They leave out the layer's own vibrations and the entropy of its arrangements. The products apart have no energy here, so no rise to them is counted.", "°C": [200, 300, 400], "forward": {"rev-vdW-DF2_zero_point_change_to_the_top_eV": -0.15, "rev-vdW-DF2_prefactor_over_the_top_at_300_°C_per_s": "1.1e+14", "log10_rate_constant_per_s": {"rev-vdW-DF2": [-4.4, -1.1, 1.2], "r²SCAN+rVV10": [-5.3, -1.8, 0.6], "optB88-vdW": [-4.8, -1.4, 1.0], "RPBE": [-1.6, 1.2, 3.2], "range": [3.7, 3.0, 2.6], "range_without_RPBE": [0.9, 0.7, 0.6]}}, "from_the_gas": {"about": "Of an ideal gas that is trapped at every collision, and then either leaves or takes this step, on 15 sites a nm².", "collisions_per_site_and_s_at_10_Pa": [6800.0, 6200.0, 5700.0], "log10_chance_per_collision": {"rev-vdW-DF2": [-2.3, -2.5, -2.6], "r²SCAN+rVV10": [-2.4, -2.6, -2.7], "optB88-vdW": [-1.5, -1.8, -2.0], "RPBE": [-14.8, -12.8, -11.4], "range": [13.3, 11.0, 9.4], "range_without_RPBE": [0.9, 0.8, 0.7]}}}, "in_rev-vdW-DF2": {"apart": {"Ni(CH2CHCH2)2*": "Ni to 3 Si; C to 1 Si (×2)", "H*": "H to 1 Si"}, "along_the_path": {"before": {"eV_against_the_top_on_the_structures_mesh": -0.51, "parting_C5–H6_Å": 1.16, "bonded": "Ni to 1 Si; C to 1 Si"}, "top": {"eV_against_the_top_on_the_structures_mesh": 0.0, "parting_C5–H6_Å": 1.81, "bonded": "Ni to 1 Si; C to 1 Si"}, "after": {"eV_against_the_top_on_the_structures_mesh": -0.7, "parting_C5–H6_Å": 2.59, "bonded": "Ni to 1 Si; C to 1 Si (×2); H to 1 Si"}}, "at_the_top": {"bonds_to_the_slab_Å": {"Ni1–Si(l)": [2.27], "C7–Si(l)": [1.94]}, "own_bonds_Å": {"Ni1–C5": 1.94, "C2–C5": 1.34, "Ni1–H6": 1.47, "C5–C7": 1.5, "Ni1–C10": 2.07, "Ni1–C13": 2.0, "C10–C13": 1.42, "Ni1–C15": 2.07, "C13–C15": 1.4}, "bader_charge_e": -0.78, "bader_charges_e": {"Ni1": 0.29, "C2": -0.07, "C5": -0.19, "C7": -0.61, "C10": -0.17, "C13": -0.07, "C15": -0.12}, "work_function_eV": {"the_layer_alone": 4.77, "with_it": 4.05}, "wavenumbers_cm-1": "563i 40 55 66 83 100 111 122 173 260 292 336 364 398 408 469 492 535 605 683 709 722 757 839 871 905 907 909 977 1011 1033 1097 1137 1202 1220 1361 1377 1388 1446 1489 1562 1934 2889 2941 2995 3000 3019 3037 3095 3099 3137", "structure_Å": "Ni1 0.00 0.00 4.89; C2 -0.64 -2.69 5.77; H3 -0.43 -3.75 5.96; H4 -1.59 -2.31 6.15; C5 0.24 -1.92 5.12; H6 -0.81 -0.89 4.05; C7 1.50 -2.49 4.53; H8 2.38 -1.87 4.76; H9 1.69 -3.50 4.93; C10 0.09 2.04 5.22; H11 -0.76 2.70 5.05; H12 1.02 2.35 4.73; C13 0.16 1.28 6.42; H14 -0.71 1.26 7.09; C15 1.16 0.32 6.58; H16 1.12 -0.38 7.42; H17 2.13 0.43 6.08; Si(l) -0.43 0.55 2.73; Si(l) 1.49 -2.64 2.60"}}, "run_times": ["a search for a fragment's layers with the learned potential PET-MAD (129 atoms): 3,088 s on 16 vCPUs (AMD EPYC).", "anneals by molecular dynamics, and relaxations with a learned potential, and not DFT (126 atoms): 99 s on one shared H100.", "relaxations with a learned potential, and not DFT (126 atoms): 1 s on one shared H100.", "rev-vdW-DF2 relaxation of a slab in our DFT code, 2 runs (126 atoms): 68 to 89 s each on 16 vCPUs (AMD EPYC, Intel Xeon).", "rev-vdW-DF2 single point on a slab in our DFT code, with a search for lower electronic states, 4 runs (126 to 143 atoms): 61 to 759 s each on 16 vCPUs (AMD EPYC, Intel Xeon).", "a search for a fragment's poses with the learned potential PET-MAD (143 atoms): 1,849 s on 16 vCPUs (AMD EPYC).", "a search for a step's saddles with the learned potential PET-MAD (143 atoms): 3,313 s on 16 vCPUs (Intel Xeon).", "rev-vdW-DF2 search for a saddle and its ends in our DFT code, with the learned potential PET-MAD choosing the steps (143 atoms): 7,552 s on 16 vCPUs (Intel Xeon).", "r²SCAN+rVV10 single point on a slab in our DFT code, with a search for lower electronic states, 2 runs (126 to 143 atoms): 257 to 619 s each on 16 vCPUs (AMD EPYC, Intel Xeon).", "optB88-vdW single point on a slab in our DFT code, with a search for lower electronic states, 2 runs (126 to 143 atoms): 129 to 178 s each on 16 vCPUs (Intel Xeon).", "RPBE single point on a slab in our DFT code, with a search for lower electronic states, 2 runs (126 to 143 atoms): 45 to 102 s each on 16 vCPUs (AMD EPYC, Intel Xeon).", "rev-vdW-DF2 force constants of an adsorbate by finite differences in our DFT code, 3 runs (143 atoms): 600 to 3,489 s each on 16 vCPUs (AMD EPYC, Intel Xeon)."]}